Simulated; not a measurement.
{"series": "on hydroxylated rutile SnO₂(110), with 4.7 terminal OH and 4.7 bridging OH per nm²: MCl₄ binds at O–H and loses Cl as HCl", "what_changes": "the central atom M", "about": "These values are gathered from the members' own records, and the series may have further members that aren't given here. A pair of members is compared in the methods that have both. The methods disagree on it if two put it in opposite orders, each by more than any stated margin, and it's otherwise too close to tell if one is within that margin. Signs are counted likewise. A percentage is null where the mean size is within the margin. Agreement between methods doesn't show that they're right.", "quantities": [{"quantity": "the barrier from the lowest earlier minimum on the surface to the saddle, in eV", "methods_and_checks": ["Plane-wave PAW DFT on slabs in the DFT code, with no zero-point terms. A learned potential proposed the structures, r²SCAN+rVV10 converged them, and any other method is a single point on those. This sort of step missed our check against measurements. Against 4 measured apparent activation energies, of silanes with silica's OH and of water with Al–CH₃, with zero-point terms added, r²SCAN+rVV10 was off by 0.27 eV on average (31% of their mean size), and too low in 2. On the same structures the error was 0.26 eV (30%) in HSE06-D3(BJ), 0.28 eV (33%) in rev-vdW-DF2, 0.48 eV (56%) in RPBE. Of 5 differences over 0.3 eV between those cases, r²SCAN+rVV10 had the right sign in 3, and was off by 0.45 eV (55%) on average. One reference was measured in supercritical CO₂, and one is our slope through two measured rates. No barrier of a metal precursor, or on a nitride, was checked. As a rough test of energies, one molecule's ligand exchanges in r²SCAN+rVV10 released this share of a whole cycle's measured heat, which includes the film's condensation: 72% for Al₂O₃. RPBE has no dispersion term, so can put a state that dispersion binds, as it does a large adsorbed molecule, far too high. The methods' agreement is therefore also counted without it."], "members": [{"member": "Hf", "note": "Its own record lists a doubt.", "r²SCAN+rVV10": 0.88, "HSE06-D3(BJ)": 0.86, "rev-vdW-DF2": 0.74, "RPBE": 0.73}, {"member": "Sn", "note": "The path rises with no saddle."}, {"member": "Ti", "note": "Its own record lists a doubt. Its barrier is out of a deeper well, in which a bond has already changed. Its saddle is very loose, or another motion's.", "r²SCAN+rVV10": 0.92, "HSE06-D3(BJ)": 1.01, "rev-vdW-DF2": 0.75, "RPBE": 0.6}], "agreement": {"margin": 0.03, "all methods but RPBE": {"on_each_member's_sign": {"agree": 2, "disagree": 0}, "on_each_pair's_order": {"agree": 0, "disagree": 0, "too_close_to_tell": 1}}, "all methods": {"on_each_member's_sign": {"agree": 2, "disagree": 0}, "on_each_pair's_order": {"agree": 0, "disagree": 1}}, "HSE06-D3(BJ) against r²SCAN+rVV10": {"on_each_member's_sign": {"agree": 2, "disagree": 0}, "on_each_pair's_order": {"agree": 1, "disagree": 0}, "mean_difference": 0.035, "mean_absolute_difference_as_percent_of_the_mean_size": 6.1, "mean_absolute_difference_in_changes_between_members_as_percent_of_their_mean_size": 275.0}, "rev-vdW-DF2 against r²SCAN+rVV10": {"on_each_member's_sign": {"agree": 2, "disagree": 0}, "on_each_pair's_order": {"agree": 0, "disagree": 0, "too_close_to_tell": 1}, "mean_difference": -0.155, "mean_absolute_difference_as_percent_of_the_mean_size": 17.2, "mean_absolute_difference_in_changes_between_members_as_percent_of_their_mean_size": 75.0}, "RPBE against r²SCAN+rVV10": {"on_each_member's_sign": {"agree": 2, "disagree": 0}, "on_each_pair's_order": {"agree": 0, "disagree": 1}, "mean_difference": -0.235, "mean_absolute_difference_as_percent_of_the_mean_size": 26.1, "mean_absolute_difference_in_changes_between_members_as_percent_of_their_mean_size": 425.0}}}, {"quantity": "the largest rise on the whole way from the reactants to the products, any desorption included, in eV", "methods_and_checks": ["Plane-wave PAW DFT on slabs in the DFT code, with no zero-point terms. A learned potential proposed the structures, r²SCAN+rVV10 converged them, and any other method is a single point on those. This sort of step missed our check against measurements. Against 4 measured apparent activation energies, of silanes with silica's OH and of water with Al–CH₃, with zero-point terms added, r²SCAN+rVV10 was off by 0.27 eV on average (31% of their mean size), and too low in 2. On the same structures the error was 0.26 eV (30%) in HSE06-D3(BJ), 0.28 eV (33%) in rev-vdW-DF2, 0.48 eV (56%) in RPBE. Of 5 differences over 0.3 eV between those cases, r²SCAN+rVV10 had the right sign in 3, and was off by 0.45 eV (55%) on average. One reference was measured in supercritical CO₂, and one is our slope through two measured rates. No barrier of a metal precursor, or on a nitride, was checked. As a rough test of energies, one molecule's ligand exchanges in r²SCAN+rVV10 released this share of a whole cycle's measured heat, which includes the film's condensation: 72% for Al₂O₃. RPBE has no dispersion term, so can put a state that dispersion binds, as it does a large adsorbed molecule, far too high. The methods' agreement is therefore also counted without it."], "members": [{"member": "Hf", "note": "Its own record lists a doubt.", "r²SCAN+rVV10": 1.14, "HSE06-D3(BJ)": 1.12, "rev-vdW-DF2": 0.93, "RPBE": 0.73}, {"member": "Sn", "note": "No saddle was found. Its own record lists a doubt. Its path starts with one bond already parted, for which no saddle was located.", "r²SCAN+rVV10": 1.22, "HSE06-D3(BJ)": 1.19, "rev-vdW-DF2": 0.92, "RPBE": 0.94, "ωB97M-V": 1.22}, {"member": "Ti", "note": "Its own record lists a doubt. Its barrier is out of a deeper well, in which a bond has already changed. Its saddle is very loose, or another motion's.", "r²SCAN+rVV10": 0.92, "HSE06-D3(BJ)": 1.01, "rev-vdW-DF2": 0.75, "RPBE": 0.8}], "agreement": {"margin": 0.03, "all methods but RPBE": {"on_each_member's_sign": {"agree": 3, "disagree": 0}, "on_each_pair's_order": {"agree": 2, "disagree": 0, "too_close_to_tell": 1}}, "all methods": {"on_each_member's_sign": {"agree": 3, "disagree": 0}, "on_each_pair's_order": {"agree": 1, "disagree": 1, "too_close_to_tell": 1}}, "HSE06-D3(BJ) against r²SCAN+rVV10": {"on_each_member's_sign": {"agree": 3, "disagree": 0}, "on_each_pair's_order": {"agree": 3, "disagree": 0}, "mean_difference": 0.0133, "mean_absolute_difference_as_percent_of_the_mean_size": 4.3, "mean_absolute_difference_in_changes_between_members_as_percent_of_their_mean_size": 40.0}, "rev-vdW-DF2 against r²SCAN+rVV10": {"on_each_member's_sign": {"agree": 3, "disagree": 0}, "on_each_pair's_order": {"agree": 2, "disagree": 0, "too_close_to_tell": 1}, "mean_difference": -0.227, "mean_absolute_difference_as_percent_of_the_mean_size": 20.7, "mean_absolute_difference_in_changes_between_members_as_percent_of_their_mean_size": 43.3}, "RPBE against r²SCAN+rVV10": {"on_each_member's_sign": {"agree": 3, "disagree": 0}, "on_each_pair's_order": {"agree": 2, "disagree": 1}, "mean_difference": -0.27, "mean_absolute_difference_as_percent_of_the_mean_size": 24.7, "mean_absolute_difference_in_changes_between_members_as_percent_of_their_mean_size": 96.7}}}, {"quantity": "the saddle's energy from the gas, in eV", "methods_and_checks": ["Plane-wave PAW DFT on slabs in the DFT code, with no zero-point terms. A learned potential proposed the structures, r²SCAN+rVV10 converged them, and any other method is a single point on those. This sort of step missed our check against measurements. Against 4 measured apparent activation energies, of silanes with silica's OH and of water with Al–CH₃, with zero-point terms added, r²SCAN+rVV10 was off by 0.27 eV on average (31% of their mean size), and too low in 2. On the same structures the error was 0.26 eV (30%) in HSE06-D3(BJ), 0.28 eV (33%) in rev-vdW-DF2, 0.48 eV (56%) in RPBE. Of 5 differences over 0.3 eV between those cases, r²SCAN+rVV10 had the right sign in 3, and was off by 0.45 eV (55%) on average. One reference was measured in supercritical CO₂, and one is our slope through two measured rates. No barrier of a metal precursor, or on a nitride, was checked. As a rough test of energies, one molecule's ligand exchanges in r²SCAN+rVV10 released this share of a whole cycle's measured heat, which includes the film's condensation: 72% for Al₂O₃. RPBE has no dispersion term, so can put a state that dispersion binds, as it does a large adsorbed molecule, far too high. The methods' agreement is therefore also counted without it."], "members": [{"member": "Hf", "note": "Its own record lists a doubt.", "r²SCAN+rVV10": -1.03, "HSE06-D3(BJ)": -1.27, "rev-vdW-DF2": -0.68, "RPBE": 0.46}, {"member": "Sn", "note": "The path rises with no saddle."}, {"member": "Ti", "note": "Its own record lists a doubt. Its barrier is out of a deeper well, in which a bond has already changed. Its saddle is very loose, or another motion's.", "r²SCAN+rVV10": -0.38, "HSE06-D3(BJ)": -0.59, "rev-vdW-DF2": -0.16, "RPBE": 0.8}], "agreement": {"margin": 0.03, "all methods but RPBE": {"on_each_member's_sign": {"agree": 2, "disagree": 0}, "on_each_pair's_order": {"agree": 1, "disagree": 0}}, "all methods": {"on_each_member's_sign": {"agree": 0, "disagree": 2}, "on_each_pair's_order": {"agree": 1, "disagree": 0}}, "HSE06-D3(BJ) against r²SCAN+rVV10": {"on_each_member's_sign": {"agree": 2, "disagree": 0}, "on_each_pair's_order": {"agree": 1, "disagree": 0}, "mean_difference": -0.225, "mean_absolute_difference_as_percent_of_the_mean_size": 31.9, "mean_absolute_difference_in_changes_between_members_as_percent_of_their_mean_size": 4.6}, "rev-vdW-DF2 against r²SCAN+rVV10": {"on_each_member's_sign": {"agree": 2, "disagree": 0}, "on_each_pair's_order": {"agree": 1, "disagree": 0}, "mean_difference": 0.285, "mean_absolute_difference_as_percent_of_the_mean_size": 40.4, "mean_absolute_difference_in_changes_between_members_as_percent_of_their_mean_size": 20.0}, "RPBE against r²SCAN+rVV10": {"on_each_member's_sign": {"agree": 0, "disagree": 2}, "on_each_pair's_order": {"agree": 1, "disagree": 0}, "mean_difference": 1.33, "mean_absolute_difference_as_percent_of_the_mean_size": 189.4, "mean_absolute_difference_in_changes_between_members_as_percent_of_their_mean_size": 47.7}}}, {"quantity": "the adsorption energy, in eV", "methods_and_checks": ["Plane-wave PAW DFT on slabs in the DFT code, with no zero-point terms. A learned potential proposed the structures, r²SCAN+rVV10 converged them, and any other method is a single point on those. This sort of step missed our check against measurements. Against 4 measured apparent activation energies, of silanes with silica's OH and of water with Al–CH₃, with zero-point terms added, r²SCAN+rVV10 was off by 0.27 eV on average (31% of their mean size), and too low in 2. On the same structures the error was 0.26 eV (30%) in HSE06-D3(BJ), 0.28 eV (33%) in rev-vdW-DF2, 0.48 eV (56%) in RPBE. Of 5 differences over 0.3 eV between those cases, r²SCAN+rVV10 had the right sign in 3, and was off by 0.45 eV (55%) on average. One reference was measured in supercritical CO₂, and one is our slope through two measured rates. No barrier of a metal precursor, or on a nitride, was checked. As a rough test of energies, one molecule's ligand exchanges in r²SCAN+rVV10 released this share of a whole cycle's measured heat, which includes the film's condensation: 72% for Al₂O₃. RPBE has no dispersion term, so can put a state that dispersion binds, as it does a large adsorbed molecule, far too high. The methods' agreement is therefore also counted without it."], "members": [{"member": "Hf", "note": "Its own record lists a doubt.", "r²SCAN+rVV10": -1.91, "HSE06-D3(BJ)": -2.13, "rev-vdW-DF2": -1.42, "RPBE": -0.27}, {"member": "Sn", "note": "Its own record lists a doubt. Its path starts with one bond already parted, for which no saddle was located.", "r²SCAN+rVV10": -1.06, "HSE06-D3(BJ)": -1.13, "rev-vdW-DF2": -0.62, "RPBE": 0.53, "ωB97M-V": -1.09}, {"member": "Ti", "note": "Its own record lists a doubt. Its barrier is out of a deeper well, in which a bond has already changed.", "r²SCAN+rVV10": -1.03, "HSE06-D3(BJ)": -1.23, "rev-vdW-DF2": -0.62, "RPBE": 0.53}], "agreement": {"margin": 0.03, "all methods but RPBE": {"on_each_member's_sign": {"agree": 3, "disagree": 0}, "on_each_pair's_order": {"agree": 2, "disagree": 0, "too_close_to_tell": 1}}, "all methods": {"on_each_member's_sign": {"agree": 1, "disagree": 2}, "on_each_pair's_order": {"agree": 2, "disagree": 0, "too_close_to_tell": 1}}, "HSE06-D3(BJ) against r²SCAN+rVV10": {"on_each_member's_sign": {"agree": 3, "disagree": 0}, "on_each_pair's_order": {"agree": 2, "disagree": 0, "too_close_to_tell": 1}, "mean_difference": -0.163, "mean_absolute_difference_as_percent_of_the_mean_size": 12.2, "mean_absolute_difference_in_changes_between_members_as_percent_of_their_mean_size": 17.0}, "rev-vdW-DF2 against r²SCAN+rVV10": {"on_each_member's_sign": {"agree": 3, "disagree": 0}, "on_each_pair's_order": {"agree": 2, "disagree": 0, "too_close_to_tell": 1}, "mean_difference": 0.447, "mean_absolute_difference_as_percent_of_the_mean_size": 33.5, "mean_absolute_difference_in_changes_between_members_as_percent_of_their_mean_size": 9.1}, "RPBE against r²SCAN+rVV10": {"on_each_member's_sign": {"agree": 1, "disagree": 2}, "on_each_pair's_order": {"agree": 2, "disagree": 0, "too_close_to_tell": 1}, "mean_difference": 1.6, "mean_absolute_difference_as_percent_of_the_mean_size": 119.8, "mean_absolute_difference_in_changes_between_members_as_percent_of_their_mean_size": 9.1}}}, {"quantity": "the reaction energy, in eV", "methods_and_checks": ["Plane-wave PAW DFT on slabs in the DFT code, with no zero-point terms. A learned potential proposed the structures, r²SCAN+rVV10 converged them, and any other method is a single point on those. This sort of step missed our check against measurements. Against 4 measured apparent activation energies, of silanes with silica's OH and of water with Al–CH₃, with zero-point terms added, r²SCAN+rVV10 was off by 0.27 eV on average (31% of their mean size), and too low in 2. On the same structures the error was 0.26 eV (30%) in HSE06-D3(BJ), 0.28 eV (33%) in rev-vdW-DF2, 0.48 eV (56%) in RPBE. Of 5 differences over 0.3 eV between those cases, r²SCAN+rVV10 had the right sign in 3, and was off by 0.45 eV (55%) on average. One reference was measured in supercritical CO₂, and one is our slope through two measured rates. No barrier of a metal precursor, or on a nitride, was checked. As a rough test of energies, one molecule's ligand exchanges in r²SCAN+rVV10 released this share of a whole cycle's measured heat, which includes the film's condensation: 72% for Al₂O₃. RPBE has no dispersion term, so can put a state that dispersion binds, as it does a large adsorbed molecule, far too high. The methods' agreement is therefore also counted without it."], "members": [{"member": "Hf", "note": "Its own record lists a doubt.", "r²SCAN+rVV10": -0.77, "HSE06-D3(BJ)": -1.0, "rev-vdW-DF2": -0.49, "RPBE": 0.2}, {"member": "Sn", "note": "Its own record lists a doubt.", "r²SCAN+rVV10": -0.06, "HSE06-D3(BJ)": -0.15, "rev-vdW-DF2": 0.15, "RPBE": 0.81, "ωB97M-V": -0.11}, {"member": "Ti", "note": "Its own record lists a doubt. Its barrier is out of a deeper well, in which a bond has already changed.", "r²SCAN+rVV10": -0.51, "HSE06-D3(BJ)": -0.78, "rev-vdW-DF2": -0.24, "RPBE": 0.38}], "agreement": {"margin": 0.03, "all methods but RPBE": {"on_each_member's_sign": {"agree": 2, "disagree": 1}, "on_each_pair's_order": {"agree": 3, "disagree": 0}}, "all methods": {"on_each_member's_sign": {"agree": 0, "disagree": 3}, "on_each_pair's_order": {"agree": 3, "disagree": 0}}, "HSE06-D3(BJ) against r²SCAN+rVV10": {"on_each_member's_sign": {"agree": 3, "disagree": 0}, "on_each_pair's_order": {"agree": 3, "disagree": 0}, "mean_difference": -0.197, "mean_absolute_difference_as_percent_of_the_mean_size": 44.0, "mean_absolute_difference_in_changes_between_members_as_percent_of_their_mean_size": 25.4}, "rev-vdW-DF2 against r²SCAN+rVV10": {"on_each_member's_sign": {"agree": 2, "disagree": 1}, "on_each_pair's_order": {"agree": 3, "disagree": 0}, "mean_difference": 0.253, "mean_absolute_difference_as_percent_of_the_mean_size": 56.7, "mean_absolute_difference_in_changes_between_members_as_percent_of_their_mean_size": 9.9}, "RPBE against r²SCAN+rVV10": {"on_each_member's_sign": {"agree": 0, "disagree": 3}, "on_each_pair's_order": {"agree": 3, "disagree": 0}, "mean_difference": 0.91, "mean_absolute_difference_as_percent_of_the_mean_size": 203.7, "mean_absolute_difference_in_changes_between_members_as_percent_of_their_mean_size": 14.1}}}]}